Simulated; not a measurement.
{"formula": "Pb6LaO7Cl", "space_group": "C2/m", "property": "large polarons", "method": {"name": "r²SCAN+rVV10, by Fröhlich's model and Feynman's solution of it, from the band masses, the Born charges and the vibrations at Γ, with the response to a field in r²SCAN", "program": "dft", "known_error": "In our tests on six simple semiconductors and halides, the electrons' coupling lay within 20% of the value that follows from measurements in five (listed by Devreese, arXiv:cond-mat/0004497) and was half of it in CuCl (whose measured phonon we took from memory), and holes, edges of d or f bands and compounds of Pb, Bi or Po weren't tested."}, "notes": ["Spin–orbit coupling is left out. Where an edge is made of the levels of Pb, other than s levels, it can change that carrier's mass severalfold, and the other values change with the mass.", "Masses are in electron masses, at the polar phonons' energy from each band edge, and α is the Fröhlich coupling. The model leaves out short-range forces, which can trap a carrier whatever its α.", "Here k is in the reciprocal vectors of the cell that is given.", "The remaining notes are on the crystal's structure and ground state.", "The gap in r²SCAN+rVV10 is typically 20 to 30% too narrow, by our tests."], "caution": "Some of these results are doubtful; see the notes after them.", "values": {"electron_frohlich_coupling": 1.97, "electron_polaron_binding_meV": 78, "electron_polaron_mass_m_e": 0.87, "hole_frohlich_coupling": null, "hole_polaron_binding_meV": null, "hole_polaron_mass_m_e": null, "mean_longitudinal_polar_phonon_meV": 38}, "structure": {"cell": {"a": 18.389, "b": 8.098, "c": 9.378, "beta": 118.43}, "sites": [["Pb", "4i", 0.0487, 0, 0.8219], ["Pb", "4i", 0.2013, 0, 0.2811], ["Pb", "4i", 0.3443, 0, 0.78], ["Pb", "4i", 0.4426, 0, 0.2402], ["Pb", "8j", 0.1275, 0.236, 0.5466], ["La", "4e", 0.25, 0.25, 0], ["O", "4i", 0.1774, 0, 0.0314], ["O", "4i", 0.3326, 0, 0.0062], ["O", "4i", 0.3479, 0, 0.3746], ["O", "8j", 0.1048, 0.2206, 0.7538], ["O", "8j", 0.2427, 0.2821, 0.27], ["Cl", "4g", 0, 0.274, 0]], "relaxed_in": "r²SCAN+rVV10", "starting_structure": "a measured one from the Crystallography Open Database"}, "ground_state": {"method": "r²SCAN+rVV10", "program": "dft", "energy_above_hull_meV_per_atom": 3, "magnetic_order": "none"}, "notes_on_the_results": {"notes": ["ε∞ is 5.36 and ε₀ is 18.7, and 1/ε∞ − 1/ε₀, as a mean over directions, is 0.131. The longitudinal polar modes that screen most lie between 14 and 68 meV. One mean stands for them only roughly.", "Electrons, at Γ: the conductivity mass is 0.57, and α uses ⟨√m⟩² = 0.57. Summed over the polar modes, α is 1.97, and with a mean phonon of 38 meV the length √(ħ/2mω) is 13.2 Å. The polaron is bound by 77.6 meV, and its mass is 0.87.", "Holes, at a point near k = (1.04, 0, −0.26): the conductivity mass is 2.6, and α uses ⟨√m⟩² = 2.5. Summed over the polar modes, α is 4.17, and with a mean phonon of 38 meV the length √(ħ/2mω) is 6.3 Å. The polaron is bound by 168 meV, and its mass is 9.9. With the band's anisotropy, the coupling adds to the polaron's mass, to first order, as α = 5.42 would in a round band. By direction and band, the masses run from about 1.1 to 19 or more, so one mass stands for them only roughly. The band is no ellipsoid, and by a rough estimate its warping could change the polaron's mass by over a fifth. None of these numbers for the holes counts as a value, since in some directions their band turns back short of the energy at which its mass is fitted, so that the fitted masses jump from one direction to the next.", "Each band within 0.12 eV of an edge is calculated out to 0.4 Å⁻¹ from it, and interpolated smoothly between the calculated directions. The conductivity mass is from the carriers' mean squared speed in those bands, by Boltzmann's weights. Their kT is set to two fifths of the phonons' energy, so that a parabolic band's current would be carried at that energy.", "For the coupling and the range of masses, a band is taken as a parabola in each direction, which understates α and the polaron's mass where it flattens further out. Where it doesn't reach the phonons' energy, the parabola is fitted where it comes nearest to that, and is rough. In the coupling, a split-off band counts by its Boltzmann factor at 300 K, or is left out if it's over 0.04 eV away and flat in some direction. A polaron's mass is the conductivity mass times the factor that Feynman's whole solution gives for the ellipsoid that best fits its band.", "The lowest vibration at Γ, at 18 cm⁻¹, is too near zero to tell whether the crystal would distort."]}, "run_times": {"this_property": ["r²SCAN+rVV10 finite-difference Γ-point phonons with their ground state (30 atoms, 30 k-points): 15 min on 16 vCPUs (Intel Xeon).", "r²SCAN DFPT permittivity and Born charges with their ground state (30 atoms, 30 k-points, further k-points of its own for the field's response): 69 s on 16 vCPUs (Intel Xeon).", "r²SCAN+rVV10 single point with band energies, 4 runs (30 atoms, 16 k-points): from 16 s (bands at 15 k-points) to 2.7 min (bands at 196 k-points) on 16 vCPUs (Intel Xeon), summing to 4.9 min.", "Together these used 5.6 vCPU-hours."]}}